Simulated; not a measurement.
{"formula": "Ba2ThO4", "space_group": "Pbam", "property": "relaxed structure and formation energy", "method": {"name": "r²SCAN", "program": "our DFT code", "known_error": "On oxides and halides in our tests, it missed measured formation enthalpies by 0.07 eV per atom and volumes by 1% on average. Its competing phases and elements may have used any of our builds. Put on one zero, their energies agreed within 0.13 meV per atom in nine of ten, but about one magnetic run in fifty ended in another state."}, "notes": ["A learned potential took the relaxation's first steps, and DFT finished it. No distortion of lower symmetry was looked for, except any that an order of spins or orbitals brings, so the crystal may be unstable against one.", "The values with spin–orbit coupling rest on a further run, with no atom moved. All the others leave it out. In our tests on ThN and ThTe, the coupling raised the formation energy by 0.01 eV per atom in our DFT code, but by 0.06 and 0.03 in VASP.", "The hull is built from a list of measured and predicted phases of these elements, in the same method. Most of those were relaxed by a learned potential and then loosely by DFT, which in a few left the potential's cell as it was.", "In our tests the cohesive energies of Th to Cm missed by up to 1 eV per atom.", "A label such as O1 counts that element's sites, in the structure's order.", "The formation energy is relative to bcc Ba, fcc Th and O₂ molecules.", "Our list of phases has no other structure of this formula, so none was compared.", "Thorium has no stable isotope, so this crystal is radioactive.", "The gap in r²SCAN is typically 20 to 30% too narrow, by our tests.", "With spin–orbit coupling a gap in r²SCAN is usually too narrow, so it needn't be nearer the real one than the gap without."], "structure": {"cell": {"a": 6.472, "b": 11.134, "c": 3.752}, "sites": [["Ba", "4g", 0.0554, 0.3217, 0], ["Th", "2b", 0, 0, 0.5], ["O", "4g", 0.2164, 0.0417, 0], ["O", "4h", 0.1413, 0.8125, 0.5]], "relaxed_in": "r²SCAN", "before_relaxation": {"source": "a calculated one from the Alexandria database", "space_group": "Pbam", "cell": {"a": 6.526, "b": 11.258, "c": 3.777}, "sites": [["Ba", "4g", 0.0561, 0.3222, 0], ["Th", "2b", 0, 0, 0.5], ["O", "4g", 0.2155, 0.0411, 0], ["O", "4h", 0.1393, 0.8136, 0.5]]}}, "values": {"formation_energy_eV_per_atom": -3.399, "energy_above_hull_meV_per_atom": 0, "cohesive_energy_eV_per_atom": 6.45, "band_gap_eV": 3.58, "gap_is_direct": false, "least_direct_gap_eV": 3.72, "density_g_per_cm3": 7.01, "volume_Å3_per_atom": 19.31, "magnetic_order": "none", "formation_energy_with_spin_orbit_eV_per_atom": -3.4, "band_gap_with_spin_orbit_eV": 3.36, "least_direct_gap_with_spin_orbit_eV": 3.55, "dimensions_of_bonding": 3, "is_polar": false, "nearest_neighbours_Å": {"Th–O": 2.28, "Ba–O": 2.67}, "neighbours": {"Ba": "7 O (6 at 2.67 to 2.86 and 1 at 3.29 Å)", "Th": "6 O (2 at 2.28 and 4 at 2.39 Å) [ThO₆ octahedron, angles 76 to 104°]", "O1": "2 Th at 2.39 Å (104° apart) and 3 Ba (1 at 2.67, 1 at 2.86 and 1 at 3.29 Å)", "O2": "1 Th at 2.28 Å and 4 Ba at 2.72 Å"}, "shortest_distances_of_other_pairs_Å": {"Ba–Ba": 3.61, "Th–Th": 3.75, "Ba–Th": 3.97}, "lowest_mixture_of_other_formulas": [{"formula": "BaThO3", "space_group": "Pnma", "share_of_atoms": 0.714, "formation_energy_eV_per_atom": -3.627, "structure_is_from": "the Materials Project"}, {"formula": "BaO", "space_group": "Fm-3m", "share_of_atoms": 0.286, "formation_energy_eV_per_atom": -2.759, "structure_is_from": "the Materials Project"}], "energy_above_that_mixture_meV_per_atom": -20}, "notes_on_the_results": {"notes": ["Through its 7 O, Ba shares faces with 2 Ba, edges with 3 Ba and 4 Th, and corners with 6 Ba and 2 Th. Through its 6 O, Th shares edges with 8 Ba and 2 Th, and corners with 4 Ba.", "The relaxed crystal is itself among the listed phases, one from Alexandria.", "No moments survive from a start with parallel spins.", "The band gap is indirect, from the zone-boundary point k = (0, 0, 0.5) to Γ. The least direct gap lies at Γ. Here k is in the reciprocal axes of the conventional cell."]}, "run_times": {"relaxation_and_ground_state": ["The learned potential PET-MAD, first guess at the structure, which DFT may not use (14 atoms): 12 s on 4 vCPUs (Intel Xeon).", "Our DFT code, r²SCAN single point, 3 runs (14 atoms): from 5 s (24 k-points) to 28 s (150 k-points) on 4 vCPUs (Intel Xeon), summing to 41 s.", "Our DFT code, r²SCAN relaxation (14 atoms, 36 k-points, 6 steps): 27 s on 4 vCPUs (Intel Xeon Platinum 8259CL).", "Our DFT code, r²SCAN single point with band energies, 2 runs (14 atoms, 36 k-points): 24 s (bands at 15 k-points) and 36 s (bands at 79 k-points) on 4 vCPUs (Intel Xeon).", "Our DFT code, r²SCAN+SOC single point with band energies, 2 runs (14 atoms, 24 k-points): 32 s (bands at 13 k-points) and 64 s (with a search for the band edges over many further k-points) on 4 vCPUs.", "Together these used 16 vCPU-minutes."]}}